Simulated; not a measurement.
{"step": "CH2N* → CH2* + N*", "face": "NiSi₂(111)", "about": "Part of a network of reactions for the thermal atomic layer deposition of NiSi2 on itself. The slab was cut from the crystal at rev-vdW-DF2's lattice (a = 5.437 Å), and is 10.9 Å thick, with its lowest 50% of atoms held and Si outermost. In rev-vdW-DF2 it had the lowest surface energy of 18 endings of 9 low-index faces that aren't polar, each in its smallest cell, at chemical potentials midway between those of the film's equilibria with its two neighbouring solids. In rev-vdW-DF2's tests of this slab with Cl, CO and an adatom, a finer k-mesh than the energies' moved an energy of adsorption by up to 0.02 eV (2.5%), a wider cell (where the site was the same) by 0.009 eV (1.1%), and more held layers by 0.01 eV (1.2%), where the percentages are of those energies' mean size.", "method": "Plane-wave PAW DFT in our DFT code. rev-vdW-DF2 made the structures and vibrations, from starts that learned potentials proposed, and r²SCAN+rVV10, optB88-vdW and RPBE are single points on those structures. optB88-vdW is close kin to rev-vdW-DF2, so their agreement shows little, and RPBE has no dispersion, so it binds large fragments too weakly. A star marks what is adsorbed. Each fragment is alone in its cell on a clean face, where a film that grows is crowded and rough. Energies are electronic, with no zero-point energy unless they say so. The slab is Ni36Si72, with its lowest 54 atoms held, in a cell of 1.15 nm² by 27.5 Å, with a dipole correction. Its k-mesh is 2×2 shifted for structures and 3×3 shifted for energies, which are extrapolated from a Gaussian smearing of 0.2 eV. Each energy had a search for lower electronic states. rev-vdW-DF2's also tested for a magnet, and the other methods have spin only where it found one. Wavenumbers are with the slab held still, so by the reduced mass the stretch of a bond to one of its atoms is too low, by up to about half where that atom is much the lighter. Reactants and products are each at their lowest found, and apart, from runs that aren't among those timed here. Atoms count as bonded within 1.22 times the sum of their covalent radii plus 0.1 Å, and hollows of different stacking aren't told apart.", "search": "The learned potential PET-MAD began 18 scans and 40 guesses with the bonds half made, and refined the lowest, which it also tried at 24 other places. Another learned potential climbed from 32 copies of the lowest tops. DFT tried 1 of the lowest paths, and a lower one may exist. Moves between sites and conformers are taken to be faster than the step. One calculator jumped between all these structures, which is the likely cause of any warning on its trajectory's energy.", "known_errors": ["Against 15 barriers of small molecules on Ru, Rh, Ir and NiAl, derived from measurements (three are those of functionals that match molecular beams, one of them RPBE), the mean absolute error was 0.41 eV (46% of the mean size) in rev-vdW-DF2, 0.50 (55%) in r²SCAN+rVV10, 0.35 (39%) in optB88-vdW and 0.16 (18%) in RPBE. On average rev-vdW-DF2 put the 7 from the gas 0.56 eV (77%) too low, the 5 splittings on the surface 0.29 eV (31%) too low and the 3 recombinations 0.28 eV (22%) too high. In rev-vdW-DF2, 29 differences between them of over 0.2 eV (0.87 on average) were 58% off, and 86% had the right sign. So rev-vdW-DF2 missed our pass mark (0.2 eV and 25%, with differences under 50% off and 85% right in sign). RPBE met it. Trends between faces are barely tested. No measured case had a halogen, a precursor or a large ligand, or was on Mo or a silicide.", "A random 162 steps were searched again on PET-MAD alone, about three times as hard and from another seed. In rev-vdW-DF2 its top was over 0.1 eV lower (about 14% of a typical barrier) in 24, and that much higher in 11. Only 10 of the lower ones were converged saddles that lead to the products, and those were at most 0.5 eV lower.", "As a test of the program alone, VASP made r²SCAN+rVV10 single points on the same structures for 1099 steps of smaller fragments without spin. Its barriers differed from our DFT code's by a mean 0.004 eV (0.6% of their mean size), and by at most 0.03."], "outcome": "The top is a saddle that was converged on DFT's forces, with a negative curvature along its mode. DFT relaxations from its two sides gave the structures before and after it. Those could stop at 0.05 eV/Å, so either may be a shelf and no true minimum.", "top_above_the_reactants_eV": {"rev-vdW-DF2": 1.7, "r²SCAN+rVV10": 1.78, "optB88-vdW": 1.59, "RPBE": 1.85, "range": "0.26 eV, 15% of their mean size (0.19 eV without RPBE)"}, "reaction_energy_eV": {"rev-vdW-DF2": 0.88, "r²SCAN+rVV10": 1.14, "optB88-vdW": 0.79, "RPBE": 1.09, "range": "0.35 eV, 36% of their mean size (0.35 eV without RPBE)", "signs": "agree"}, "rates": {"about": "By transition-state theory, at kT/h over the highest in free energy of the top and the two sides, with no tunnelling, diffusion or count of equivalent paths. Where two fragments meet, a constant is per site, and is to be multiplied by both coverages. The adsorbate's atoms vibrate harmonically on a rigid slab, with imaginary modes and those under 50 cm⁻¹ raised to that, which understates the entropy of what is loosely bound.", "°C": [200, 300, 400], "forward": {"rev-vdW-DF2_zero_point_change_to_the_top_eV": -0.1, "rev-vdW-DF2_prefactor_over_the_top_at_300_°C_per_s": "1.7e+12", "log10_rate_constant_per_s": {"rev-vdW-DF2": [-4.9, -1.9, 0.3], "r²SCAN+rVV10": [-5.7, -2.6, -0.3], "optB88-vdW": [-3.8, -0.9, 1.1], "RPBE": [-6.5, -3.2, -0.9], "range": [2.7, 2.3, 2.0], "range_without_RPBE": [1.9, 1.7, 1.4]}}, "backward": {"rev-vdW-DF2_zero_point_change_to_the_top_eV": -0.06, "rev-vdW-DF2_prefactor_over_the_top_at_300_°C_per_s": "1.9e+13", "log10_rate_constant_per_s": {"rev-vdW-DF2": [5.0, 6.5, 7.6], "r²SCAN+rVV10": [7.0, 8.1, 9.0], "optB88-vdW": [5.3, 6.8, 7.8], "RPBE": [5.7, 7.1, 8.1], "range": [2.0, 1.6, 1.4], "range_without_RPBE": [2.0, 1.6, 1.4]}}}, "in_rev-vdW-DF2": {"apart": {"CH2N*": "N to 1 Si", "CH2*": "C to 1 Ni and 1 Si", "N*": "N to 1 Ni and 2 Si"}, "along_the_path": {"before": {"eV_against_the_top_on_the_structures_mesh": -1.53, "parting_C1–N4_Å": 1.5, "bonded": "C to 1 Si; N to 1 Ni and 2 Si"}, "top": {"eV_against_the_top_on_the_structures_mesh": 0.0, "parting_C1–N4_Å": 2.6, "bonded": "C to 1 Si; N to 1 Ni and 2 Si"}, "after": {"eV_against_the_top_on_the_structures_mesh": -0.91, "parting_C1–N4_Å": 3.67, "bonded": "C to 1 Ni and 1 Si; N to 1 Ni and 2 Si"}}, "at_the_top": {"bonds_to_the_slab_Å": {"C1–Si(s)": [1.8], "N4–Si(s)": [1.78, 1.78], "N4–Ni(s)": [2.13]}, "own_bonds_Å": {"C1–H2": 1.09, "C1–H3": 1.09}, "bader_charge_e": -2.47, "bader_charges_e": {"C1": -0.81, "H2": 0.06, "H3": 0.06, "N4": -1.77}, "work_function_eV": {"clean": 4.74, "with_it": 4.74}, "d_band_centre_of_the_bonded_atoms_when_clean_eV": -2.67, "moment_of_the_cell_μB": 0.73, "largest_move_of_a_slab_atom_Å": 0.46, "wavenumbers_cm-1": "140i 95 241 293 437 604 619 665 670 1320 3028 3127", "structure_Å": "C1 0.00 0.00 1.69; H2 -0.56 -0.75 2.26; H3 0.37 0.85 2.27; N4 -2.17 1.26 1.01; Si(s) 0.44 -0.25 -0.04; Ni(s) -1.46 0.85 -0.96; Si(s) -3.33 0.12 0.29; Si(s) -1.76 2.83 0.29"}}, "notes": ["The top's structure and vibrations were found without spin. Its single point has spin, which lowers it by 0.04 eV in rev-vdW-DF2."], "run_times": ["a search for a fragment's poses with the learned potential PET-MAD (112 atoms): 321 s on 16 vCPUs (AMD EPYC).", "a search for a step's saddles with the learned potential PET-MAD (112 atoms): 1,792 s on 16 vCPUs (Intel Xeon).", "rev-vdW-DF2 search for a saddle and its ends in our DFT code, with the learned potential PET-MAD choosing the steps (112 atoms): 485 s on 16 vCPUs (AMD EPYC).", "rev-vdW-DF2 relaxation of a slab in our DFT code (108 atoms): 33 s on 16 vCPUs (AMD EPYC).", "rev-vdW-DF2 single point on a slab in our DFT code, with a search for lower electronic states, 3 runs (108 to 112 atoms): 26 to 814 s each on 16 vCPUs (AMD EPYC, Intel Xeon).", "r²SCAN+rVV10 single point on a slab in our DFT code, with a search for lower electronic states (108 atoms): 128 s on 16 vCPUs (AMD EPYC).", "optB88-vdW single point on a slab in our DFT code, with a search for lower electronic states (108 atoms): 47 s on 16 vCPUs (AMD EPYC).", "RPBE single point on a slab in our DFT code, with a search for lower electronic states (108 atoms): 45 s on 16 vCPUs (AMD EPYC).", "searches for saddles and their ends with a learned potential, and not DFT (112 atoms): 14 s on one shared H100.", "r²SCAN+rVV10 single point on a slab in our DFT code, with a search for lower electronic states (112 atoms): 258 s on 32 vCPUs (Intel Xeon).", "optB88-vdW single point on a slab in our DFT code, with a search for lower electronic states (112 atoms): 293 s on 32 vCPUs (Intel Xeon).", "RPBE single point on a slab in our DFT code, with a search for lower electronic states (112 atoms): 95 s on 32 vCPUs (AMD EPYC).", "rev-vdW-DF2 force constants of an adsorbate by finite differences in our DFT code (112 atoms): 449 s on 16 vCPUs (AMD EPYC)."]}